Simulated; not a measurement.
{"film": "amorphous In–Ga–Zn oxide (In:Ga:Zn = 5:1:6)", "defect": "one added H", "series": "Added H atoms in amorphous In–Ga–Zn oxide (In:Ga:Zn = 5:1:6), from site to site", "method": "Plane-wave PAW DFT in our DFT code, at the one k-point (¼, ¼, ¼) and at the film's own fixed lattice. r²SCAN found the structures, with the middle of a smooth cutoff at 330 eV in the searches and then at 540 eV. HSE06, DD-PBE0 and HISS are single points at those structures, at 510 eV. DD-PBE0 has 1/ε∞ = 0.256 of exact exchange, by the film's calculated ε∞, and HISS is a double range-separated hybrid. An even number of electrons was relaxed without spin, and then tested for a lower magnetic state in r²SCAN, but in the hybrids only at saddles with a narrow gap. \"HSE06, relaxed\" is no single point, but has each structure converged again in HSE06. At each charge DFT relaxed starting structures about the site, and for a full shell that stayed there a learned potential proposed more. The lowest form at the site was taken, which needn't be the lowest in the cell. Where hops were searched, it then settled, step by step, into any lower minimum that it reaches with its electrons kept, either over less than 0.2 eV or, if that minimum is no hop away, by a way no higher than its lowest hop. Values are for the settled form unless they say otherwise. H was searched throughout one sphere, of radius 3.5 Å about an O, so its forms lie at different places. At +1 it's a hydroxyl. At −1 it was searched as H⁻ on metal, and separately as a hydroxyl beside two electrons that metals trap within 4.2 Å of the H, and a level takes the lower of those in each method unless it says otherwise. That second search mostly began by drawing two metals together as the O between them made way. It had no learned potential, hops or settling, so how fast its form arises is unknown, and charge 0 wasn't started from it. A hop moves an O or H by over 1.5 Å to another site, or changes what an H is bonded to. It keeps any trapped electrons at every minimum and saddle on its way, and in r²SCAN has a barrier back of at least 0.15 eV. Its barrier is r²SCAN's highest saddle over the start, with no zero-point energy or correction for images. Where it has several, those within 0.1 eV of that one were tested too, and some lower ones, as where its prefactor is large. Its rate adds the waiting time over any of them that lengthens the wait by a quarter or more in some method. An untested one may still be the slowest. A rate is along that one way, and counts no time in any minimum but the start. A hop's end may fall further. A single hop may be undone, so these aren't the activation energies of diffusion. Climbing-image nudged elastic bands (NEBs) ran towards the likeliest neighbouring minima. A saddle was sought at each hump, and any that converged was relaxed down both sides, until saddles, or NEBs with no hump, joined the two ends, or a few rounds had run. The lowest hops found are given, with each sort of end in turn. Rates are from harmonic transition-state theory with quantum modes and no thermal expansion, times Skodje and Truhlar's tunnelling factor for a parabolic barrier. A prefactor is one saddle's rate divided by exp(−barrier/kT), so it includes the zero-point energy, which the barrier leaves out. Every method's rate has r²SCAN's prefactor, in which any other mode within 15 cm⁻¹ of zero counts as 15. The modes are the whole cell's, at the lower cutoff. Structures and charges are r²SCAN's. In, Ga and Zn count as bonded to O within 2.65, 2.35 and 2.5 Å, and to H within 2.45, 2.2 and 2.25. A bond to O is broken or made if it passes that by 0.15 Å on both sides. Coordinates are in Å from the O, the vacant site, the H or the middle of two H.", "film's_making": "The film is modelled by 7 cubic, periodic and stoichiometric cells of 162 atoms, with no surface and no hydrogen of their own. A learned potential cooled each from a melt, at 10 K/ps from 1,900 to 700 K, at no pressure. 1 more of this film's cells was dropped for beginning to crystallise. r²SCAN relaxed the cells to zero pressure, though a cube keeps a shear stress of about 1 GPa, and aged them: it put a vacancy (neutral, and +2) or a proton at each O, or a hydride beside each metal atom, relaxed, undid that and relaxed again, and kept any form that was over 0.04 eV lower with no O–O or metal–metal bond. A wider search can still find lower ones. A sputtered or ALD film isn't made so, and its structure may differ.", "known_errors": "At 34 sites r²SCAN's search was repeated with twice the effort and another seed. Of their 50 lowest barriers, 37 stayed within 0.05 eV. The rest moved by a median of 24%, and three several-fold, mostly as the defect began in another form. At the full cutoff and with opposite finite differences, 12 hops' r²SCAN prefactors moved by 0.08 of a decade (root mean square; 20%), but the harmonic approximation itself wasn't tested. Converged again in cells eight times as large, in r²SCAN at the lower cutoff, 61 barriers moved by 0.10 eV (root mean square; 12% of their mean), and most where the defect rearranges the film widely. Nine more had saddles whose filled level lay over r²SCAN's conduction edge or within 0.3 eV of it, and at least four of those ionised. Even with their electrons kept at the defect, the nine fell by 25% on average (17% in HSE06 at those structures), and two by over 75%. At the same structures, 31 r²SCAN barriers differed in VASP by 0.05 eV (root mean square; 6%). Against the RPA at the same structures, 36 barriers of defects with H were on average 12% lower in r²SCAN, and 7 to 8% in HSE06 and DD-PBE0, while HISS's scattered by 12%. For 24 of bare vacancies, the root mean square difference was 5% in HSE06 and DD-PBE0, 10% in r²SCAN and 14% in HISS. ", "lab_check": "We found no measurement of single hops in a film, or of H⁻'s, so only H⁺'s long-range diffusion was tested. For H⁺ in crystalline In₂O₃, HSE06's diffusivity at 450 °C was 6 times the measured one, within our bar of 30 times, but its activation energy was 44% (0.21 eV) too high, which misses our bar of 25%. In amorphous InGaZnO₄, HSE06's diffusivity (a geometric mean of eight cells) was off from four measured ones by a factor of 12 (from the logarithms' root mean square), within the bar of 30, being about 12 times too low at 100 °C and 19 times too high at 400. Its activation energy was 54% (0.44 eV) over the slope through those four, which misses the bar of 25%, and the other methods' were 46 to 68% over. The search was widened after the first comparison, in which HSE06 had a factor of 14 and 61%. The four are from one study, by way of a later paper's figure, of films rich in H whose ratio we took to be 1:1:1, and don't lie on one line: deuterium's slope up to 200 °C is 0.89 eV, and H's from 300 °C is 1.29. In crystalline ZnO, where we set no bar as measured slopes disagree, HSE06's diffusivity at 300 °C was about 85 times two measured ones, which traps may lower. Models of films' anneals and transistors' drift that were built on like calculations have missed their tests against measurements.", "cell": {"atoms": "In30 Ga6 Zn36 O90", "side_Å": 12.78, "film's_density_g/cm³": 6.14}, "site": "cell 5, site 123, an O that was chosen at random, apart from its cell's others", "charges": [{"charge": "+1", "start": {"hydrogen_is": "a hydroxyl", "hydrogen": [{"nearest_O_Å": 0.969, "next_O_Å": 2.35, "between_those_O_Å": 2.85, "nearest_O's_metals": "In at 2.19 Å (5 O), In at 2.19 Å (6 O), In at 2.25 Å (5 O)", "Bader_charge_e": 0.59}]}, "search": "16 relaxations at neighbouring places, 30 NEBs and 40 saddles, after pooling with another search in this cell", "hops": [{"hop": "the proton moves to another O", "saddles_on_the_way": 1, "H_moves_Å": [1.87], "film's_change": {"furthest_move": "In by 0.22 Å"}, "saddle": {"its_unstable_mode_moves_most": "H", "hydrogen": [{"nearest_O_Å": 1.204, "next_O_Å": 1.27, "between_those_O_Å": 2.47, "nearest_O's_metals": "In at 2.14 Å (5 O), In at 2.18 Å (5 O), In at 2.28 Å (6 O)", "Bader_charge_e": 0.6}], "atoms_within_3.5_Å_of_the_moving_H_xyz": "H 0.00 0.00 0.00; O 0.59 -0.73 0.75; O -0.45 0.94 -0.74; In 2.35 -0.13 -0.39; In -0.95 -0.34 2.19; O -2.20 -0.90 0.51; Zn -0.31 -0.08 -2.47; O 1.38 -1.05 -2.00; Zn 0.60 2.60 -0.46; In -2.29 1.73 0.04; O 2.18 1.84 0.46; Ga -2.19 -2.07 -0.91; O -2.29 1.26 2.06; O -1.80 -1.28 -2.52; O 0.30 0.99 3.25; In 1.90 -2.43 1.53; Zn 1.59 2.04 2.33", "imaginary_wavenumber_cm⁻¹": 990}, "end": {"hydrogen_is": "a hydroxyl", "hydrogen": [{"nearest_O_Å": 0.98, "next_O_Å": 2.07, "between_those_O_Å": 2.98, "nearest_O's_metals": "Zn at 2.05 Å (4 O), Zn at 2.11 Å (4 O), In at 2.21 Å (5 O)", "Bader_charge_e": 0.59}]}, "end_over_the_start_eV": {"r²SCAN": 0.07, "HSE06": 0.09, "DD-PBE0": 0.09, "HISS": 0.14, "HSE06, relaxed": 0.09}, "barrier_eV": {"r²SCAN": 0.41, "HSE06": 0.45, "DD-PBE0": 0.46, "HISS": 0.54, "HSE06, relaxed": 0.44}, "barrier's_range_across_methods": {"eV": 0.13, "percent_of_their_mean": 28}, "zero-point_change_eV": -0.13, "rates": {"100 °C": {"prefactor_THz": 240.0, "log10_of_the_rate_per_second": {"r²SCAN": 8.8, "HSE06": 8.3, "DD-PBE0": 8.2, "HISS": 7.1, "HSE06, relaxed": 8.4}, "range_in_decades": 1.7, "H's_rate_over_D's": 5.3}, "250 °C": {"prefactor_THz": 59.0, "log10_of_the_rate_per_second": {"r²SCAN": 9.8, "HSE06": 9.5, "DD-PBE0": 9.4, "HISS": 8.6, "HSE06, relaxed": 9.5}, "range_in_decades": 1.2, "H's_rate_over_D's": 3.2}, "400 °C": {"prefactor_THz": 29.0, "log10_of_the_rate_per_second": {"r²SCAN": 10.4, "HSE06": 10.1, "DD-PBE0": 10.0, "HISS": 9.4, "HSE06, relaxed": 10.2}, "range_in_decades": 0.9, "H's_rate_over_D's": 2.5}}}, {"hop": "the proton moves to another O", "saddles_on_the_way": 1, "H_moves_Å": [1.09], "film's_change": {"furthest_move": "O by 0.37 Å", "bonds_broken": "1 Zn–O"}, "saddle": {"its_unstable_mode_moves_most": "H", "hydrogen": [{"nearest_O_Å": 1.208, "next_O_Å": 1.26, "between_those_O_Å": 2.38, "nearest_O's_metals": "Zn at 2.05 Å (4 O), In at 2.14 Å (5 O), In at 2.18 Å (5 O)", "Bader_charge_e": 0.6}], "atoms_within_3.5_Å_of_the_moving_H_xyz": "H 0.00 0.00 0.00; O 0.42 0.14 -1.12; O 0.10 0.24 1.23; In 1.75 1.25 0.19; Zn -1.02 1.34 -1.95; O 1.20 -2.34 0.05; In 1.43 -1.19 2.07; In 0.99 -1.74 -1.98; O -1.21 2.56 -0.51; Ga -2.81 -0.76 -0.51; O -2.78 0.43 0.89; In -1.47 0.95 2.49; O -2.12 -2.44 -0.05; O -2.44 0.05 -2.11; O 2.97 0.26 1.55; Zn -0.45 -3.26 0.81", "imaginary_wavenumber_cm⁻¹": 1064}, "end": {"hydrogen_is": "a hydroxyl", "hydrogen": [{"nearest_O_Å": 0.992, "next_O_Å": 1.79, "between_those_O_Å": 2.59, "nearest_O's_metals": "Zn at 2.11 Å (4 O), In at 2.18 Å (5 O), In at 2.24 Å (5 O)", "Bader_charge_e": 0.61}]}, "end_over_the_start_eV": {"r²SCAN": 0.35, "HSE06": 0.34, "DD-PBE0": 0.34, "HISS": 0.36, "HSE06, relaxed": 0.34}, "barrier_eV": {"r²SCAN": 0.52, "HSE06": 0.52, "DD-PBE0": 0.52, "HISS": 0.57, "HSE06, relaxed": 0.52}, "barrier's_range_across_methods": {"eV": 0.06, "percent_of_their_mean": 11}, "zero-point_change_eV": -0.11, "rates": {"100 °C": {"prefactor_THz": 410.0, "log10_of_the_rate_per_second": {"r²SCAN": 7.6, "HSE06": 7.7, "DD-PBE0": 7.6, "HISS": 6.9, "HSE06, relaxed": 7.7}, "range_in_decades": 0.8, "H's_rate_over_D's": 3.7}, "250 °C": {"prefactor_THz": 140.0, "log10_of_the_rate_per_second": {"r²SCAN": 9.2, "HSE06": 9.2, "DD-PBE0": 9.1, "HISS": 8.6, "HSE06, relaxed": 9.2}, "range_in_decades": 0.5, "H's_rate_over_D's": 2.7}, "400 °C": {"prefactor_THz": 76.0, "log10_of_the_rate_per_second": {"r²SCAN": 10.0, "HSE06": 10.0, "DD-PBE0": 10.0, "HISS": 9.6, "HSE06, relaxed": 10.0}, "range_in_decades": 0.4, "H's_rate_over_D's": 2.3}}}, {"hop": "the proton moves to another O", "saddles_on_the_way": 1, "H_moves_Å": [2.05], "film's_change": {"furthest_move": "In by 0.31 Å"}, "saddle": {"its_unstable_mode_moves_most": "H", "hydrogen": [{"nearest_O_Å": 1.216, "next_O_Å": 1.24, "between_those_O_Å": 2.38, "nearest_O's_metals": "In at 2.15 Å (6 O), In at 2.16 Å (5 O), In at 2.17 Å (5 O)", "Bader_charge_e": 0.6}], "atoms_within_3.5_Å_of_the_moving_H_xyz": "H 0.00 0.00 0.00; O 1.09 0.13 0.52; O -1.24 0.06 0.03; In -0.39 0.81 1.94; Ga -1.69 -1.04 -1.39; O -0.05 2.32 -1.38; In 2.67 0.96 -0.72; O 1.78 0.03 -2.35; Zn 0.12 1.07 -2.83; O -1.04 -2.72 -0.93; In 2.44 -1.40 1.21; O -1.33 -0.19 -2.96; O -1.76 2.33 1.65; In -1.73 2.90 -0.37; O 2.25 -2.52 -0.82", "imaginary_wavenumber_cm⁻¹": 1042}, "end": {"hydrogen_is": "a hydroxyl", "hydrogen": [{"nearest_O_Å": 1.007, "next_O_Å": 1.63, "between_those_O_Å": 2.63, "nearest_O's_metals": "Ga at 1.91 Å (4 O), In at 2.33 Å (5 O), In at 2.40 Å (5 O)", "Bader_charge_e": 0.61}]}, "end_over_the_start_eV": {"r²SCAN": 0.06, "HSE06": 0.05, "DD-PBE0": 0.06, "HISS": 0.12, "HSE06, relaxed": 0.05}, "barrier_eV": {"r²SCAN": 0.52, "HSE06": 0.53, "DD-PBE0": 0.54, "HISS": 0.63, "HSE06, relaxed": 0.52}, "barrier's_range_across_methods": {"eV": 0.1, "percent_of_their_mean": 19}, "zero-point_change_eV": -0.13, "rates": {"100 °C": {"prefactor_THz": 700.0, "log10_of_the_rate_per_second": {"r²SCAN": 7.8, "HSE06": 7.7, "DD-PBE0": 7.5, "HISS": 6.4, "HSE06, relaxed": 7.8}, "range_in_decades": 1.4, "H's_rate_over_D's": 5.4}, "250 °C": {"prefactor_THz": 160.0, "log10_of_the_rate_per_second": {"r²SCAN": 9.2, "HSE06": 9.1, "DD-PBE0": 9.0, "HISS": 8.2, "HSE06, relaxed": 9.2}, "range_in_decades": 1.0, "H's_rate_over_D's": 3.2}, "400 °C": {"prefactor_THz": 81.0, "log10_of_the_rate_per_second": {"r²SCAN": 10.0, "HSE06": 9.9, "DD-PBE0": 9.8, "HISS": 9.2, "HSE06, relaxed": 10.0}, "range_in_decades": 0.8, "H's_rate_over_D's": 2.5}}}]}, {"charge": "−1", "start": {"hydrogen_is": "H on metal", "hydrogen": [{"nearest_O_Å": 2.708, "its_metals": "Zn at 1.64 Å (3 O), In at 2.02 Å (4 O)", "Bader_charge_e": -0.43}]}, "search": "22 relaxations at neighbouring places, 17 NEBs and 20 saddles", "ionising": "It can give electrons to the conduction band, as it becomes a hydroxyl. In r²SCAN the lowest such way found has its top 1.16 eV over the start. That is only an upper bound, and has no rate, since the band lies well over its true edge at this k-point.", "hops": [{"hop": "H moves among the metals", "saddles_on_the_way": 1, "H_moves_Å": [1.7], "film's_change": {"furthest_move": "O by 1.72 Å", "move_over_0.5_Å": "8 O and 1 Zn", "bonds_broken": "4 In–O and 3 Zn–O", "bonds_made": "3 In–O and 2 Zn–O"}, "saddle": {"its_unstable_mode_moves_most": "O", "hydrogen": [{"nearest_O_Å": 2.504, "its_metals": "Zn at 1.68 Å (3 O), Zn at 1.82 Å (4 O)", "Bader_charge_e": -0.42}], "moving_O's_metals": "Zn at 1.86 Å (4 O), Zn at 1.94 Å (5 O), In at 2.07 Å (5 O)", "atoms_within_3.5_Å_of_the_moving_O_xyz": "O 0.00 0.00 0.00; Zn 0.14 1.49 1.11; Zn -0.47 -1.68 0.86; In -1.20 -0.20 -1.67; O -0.39 -2.30 -1.07; H 2.01 1.33 -0.99; Zn 2.65 0.11 0.19; O -1.31 1.39 2.46; O 2.12 1.64 1.58; O -2.57 -1.18 1.33; O 0.26 -0.44 -3.08; In 1.44 -1.84 -2.13; O -0.14 -1.51 2.78; O -0.21 3.29 0.31; O 2.60 -1.62 1.34; O -1.72 1.74 -2.34", "imaginary_wavenumber_cm⁻¹": 87}, "end": {"hydrogen_is": "H on metal", "hydrogen": [{"nearest_O_Å": 2.547, "its_metals": "Zn at 1.77 Å (4 O), Zn at 1.88 Å (3 O)", "Bader_charge_e": -0.45}]}, "end_over_the_start_eV": {"r²SCAN": 0.23, "HSE06": 0.06, "DD-PBE0": 0.05, "HISS": -0.1}, "barrier_eV": {"r²SCAN": 0.74, "HSE06": 0.58, "DD-PBE0": 0.58, "HISS": 0.46, "HSE06, relaxed": 0.57}, "barrier's_range_across_methods": {"eV": 0.29, "percent_of_their_mean": 49}, "zero-point_change_eV": 0.02, "rates": {"100 °C": {"prefactor_THz": 21.0, "log10_of_the_rate_per_second": {"r²SCAN": 3.3, "HSE06": 5.5, "DD-PBE0": 5.5, "HISS": 7.1, "HSE06, relaxed": 5.7}, "range_in_decades": 3.9, "H's_rate_over_D's": 1.1}, "250 °C": {"prefactor_THz": 25.0, "log10_of_the_rate_per_second": {"r²SCAN": 6.2, "HSE06": 7.8, "DD-PBE0": 7.8, "HISS": 9.0, "HSE06, relaxed": 7.9}, "range_in_decades": 2.8, "H's_rate_over_D's": 1.0}, "400 °C": {"prefactor_THz": 27.0, "log10_of_the_rate_per_second": {"r²SCAN": 7.9, "HSE06": 9.1, "DD-PBE0": 9.1, "HISS": 10.0, "HSE06, relaxed": 9.2}, "range_in_decades": 2.2, "H's_rate_over_D's": 1.0}}, "notes": ["At the end, relaxing in HSE06 led to another structure, with a move of 1.2 Å, so that has no value."]}, {"hop": "H moves among the metals", "saddles_on_the_way": 3, "H_moves_Å": [4.63], "film's_change": {"furthest_move": "O by 1.79 Å", "move_over_0.5_Å": "7 O", "bonds_broken": "3 In–O and 4 Zn–O", "bonds_made": "1 In–O, 1 Ga–O and 2 Zn–O"}, "saddle": {"its_unstable_mode_moves_most": "H", "hydrogen": [{"nearest_O_Å": 2.377, "its_metals": "Zn at 1.73 Å (4 O), In at 2.19 Å (5 O)", "Bader_charge_e": -0.44}], "atoms_within_3.5_Å_of_the_moving_H_xyz": "H 0.00 0.00 0.00; Zn 0.17 -0.21 1.70; In -1.01 1.82 -0.70; O -2.06 0.09 -1.18; O -0.35 1.83 1.53; In -1.55 -1.88 -0.44; O 0.86 -2.05 1.17; O -0.03 -2.05 -1.81; Zn 2.30 1.51 -0.83; O 0.81 2.91 -0.93; O 2.08 0.63 -2.42; O 2.02 0.08 2.58", "imaginary_wavenumber_cm⁻¹": 235}, "end": {"hydrogen_is": "H on metal", "hydrogen": [{"nearest_O_Å": 2.549, "its_metals": "In at 1.78 Å (4 O), In at 1.98 Å (5 O)", "Bader_charge_e": -0.44}]}, "end_over_the_start_eV": {"r²SCAN": -0.55, "HSE06": -0.77, "DD-PBE0": -0.77, "HISS": -1.03, "HSE06, relaxed": -0.77}, "barrier_eV": {"r²SCAN": 0.87, "HSE06": 0.78, "DD-PBE0": 0.79, "HISS": 0.7, "HSE06, relaxed": 0.77}, "barrier's_range_across_methods": {"eV": 0.18, "percent_of_their_mean": 22}, "zero-point_change_eV": 0.0, "rates": {"100 °C": {"prefactor_THz": 14.0, "log10_of_the_rate_per_second": {"HSE06": 2.5, "DD-PBE0": 2.5, "HISS": 3.7, "HSE06, relaxed": 2.7}, "range_in_decades": 1.2, "H's_rate_over_D's": 1.5}, "250 °C": {"prefactor_THz": 14.0, "log10_of_the_rate_per_second": {"HSE06": 5.6, "DD-PBE0": 5.6, "HISS": 6.4, "HSE06, relaxed": 5.7}, "range_in_decades": 0.8, "H's_rate_over_D's": 1.3}, "400 °C": {"prefactor_THz": 14.0, "log10_of_the_rate_per_second": {"HSE06": 7.3, "DD-PBE0": 7.3, "HISS": 7.9, "HSE06, relaxed": 7.4}, "range_in_decades": 0.7, "H's_rate_over_D's": 1.3}}, "notes": ["At the saddle, in r²SCAN, the highest filled level lies over the conduction edge or within 0.3 eV of it, so in a larger cell the band may take its electrons."]}]}], "note_on_the_runs": "A run of rough relaxations has up to four, with the time of all and the steps of the longest.", "run_times": ["rough r²SCAN relaxations of a search, in our DFT code, 10 runs (163 atoms): 87 to 387 s each on 8 vCPUs (AMD EPYC).", "rough r²SCAN bands, with their saddles and descents, in our DFT code, 47 runs (163 atoms): 108 to 1,835 s each on 8 vCPUs (AMD EPYC, Intel Xeon).", "a rough r²SCAN saddle and its descents, in our DFT code (163 atoms): 325 s on 4 vCPUs (AMD EPYC).", "r²SCAN saddle search and single point, in our DFT code, 6 runs (163 atoms): 190 to 720 s each on 8 vCPUs (AMD EPYC, AMD EPYC 9755).", "single points in HSE06, DD-PBE0, HISS, with the search for lower states, in our DFT code, 2 runs (163 atoms): 38 s each on one H100.", "HSE06 saddle search and single point, in our DFT code (163 atoms): 33 s on one H100.", "r²SCAN relaxation and single point, in our DFT code, 5 runs (163 atoms): 149 to 413 s each on 8 vCPUs (AMD EPYC, AMD EPYC 9755).", "HSE06 relaxation and single point, in our DFT code (163 atoms): 22 s on one H100.", "the whole cell's rough r²SCAN force constants, by finite differences, in our DFT code, 6 runs (163 atoms): 141 to 181 s each on one H200.", "the whole cell's rough r²SCAN force constants, by finite differences, in our DFT code (163 atoms): 167 s on one H100.", "single points in HSE06, DD-PBE0, HISS, with the search for lower states, in our DFT code, 8 runs (163 atoms): 36 to 99 s each on one H200.", "HSE06 saddle search and single point, in our DFT code, 4 runs (163 atoms): 25 to 28 s each on one H200.", "HSE06 relaxation and single point, in our DFT code, 4 runs (163 atoms): 20 to 36 s each on one H200."]}